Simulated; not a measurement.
{"formula": "K3Tl3MnO8", "space_group": "R-3m", "property": "magnetocrystalline anisotropy and orbital moments", "method": {"name": "r²SCAN with spin–orbit coupling, in the projected form, by second variation", "program": "dft", "known_error": "On insulators with first-row d³ or high-spin d⁵ ions in our tests, it missed the measured anisotropy by up to 0.35 meV per magnetic atom. On eight of those in the DFT code, second variation missed by up to 0.13 meV, which was half of that crystal's measured value, and gave the wrong sign for one with a tiny anisotropy. r²SCAN has no unique form for spins that can tilt. On 60 random magnets with small cells, in the DFT code but with older PAW data and coarser k-meshes, the spin–orbit part in its multicollinear form, which we trust less, differed from the projected form's by a median of 21%, and had the other sign for 6. In the projected form, second variation came within 10% of self-consistent runs for 56 of the 58 of those that had both."}, "notes": ["These values belong to the calculated collinear order, which may well not be the real one, and another order would have others.", "With so heavy an element, second variation can be a third off a self-consistent result.", "The anisotropy is for 0 K, and includes the dipolar energy. We haven't tested the orbital moments against measurements.", "The remaining notes are on the crystal's structure and ground state.", "r²SCAN can choose the wrong magnetic order, or give one to a crystal that really has none."], "caution": "The crystal's structure or ground state is in some doubt; see the notes after the results.", "structure": {"cell": {"a": 6.618, "c": 18.601}, "sites": [["K", "9d", 0.5, 0, 0.5], ["Tl", "9e", 0.5, 0, 0], ["Mn", "3a", 0, 0, 0], ["O", "6c", 0, 0, 0.2689], ["O", "18h", 0.1422, 0.8578, 0.0576]], "relaxed_in": "r²SCAN", "starting_structure": "a calculated one from the Alexandria database"}, "values": {"anisotropy_constant_MJ_per_m3": 0.079, "anisotropy_energy_meV_per_magnetic_atom": 0.12, "easy_axis": "[0.05 0.10 1]", "direction_is_clear_of_the_known_error": false, "orbital_moments_μB": {"spins along [0.05 0.10 1]": {"Mn": -0.02}, "spins along [0.50 1 −0.01]": {"Mn": -0.017}}}, "ground_state": {"method": "r²SCAN", "program": "dft", "energy_above_hull_meV_per_atom": 45, "magnetic_order": "antiferromagnetic"}, "notes_on_the_results": {"notes": ["In the calculated order, spins are opposed in 2/3 of the Mn–Mn pairs at 6.62 Å and in 1/3 at 7.28 Å. The real crystal's pattern can be another.", "Spin–orbit coupling is added to the collinear state by second variation. In r²SCAN the spin moments within atomic spheres are Mn ±2.60 μB. Without spin–orbit coupling, and on a rough k-mesh, the gap is about 1.4 eV.", "The easiest direction comes out as [0.05 0.10 1]. Spins along [0.50 1 −0.01] cost 0.116 meV per magnetic atom more, and along a, the hardest, 0.116. The barrier between the first two is K = 0.079 MJ/m³. In our tests on insulators semilocal functionals have missed by as much as this K, so which direction is easiest is in some doubt. The order has less symmetry than the crystal, and this is for the domain whose spins are reversed by the shortest step along [110] and kept by that along a.", "In meV per magnetic atom, the energy along [0.50 1 −0.01] less that along [0.05 0.10 1] is made of +0.107 from spin–orbit coupling in second variation and +0.009 from the dipolar fields between the atoms (without a sample's shape). Half the change in each element's spin–orbit energy is K −0.001, Tl +0.010, Mn +0.094, O +0.003. That splits what two elements cause together equally between them, and would add up to the first part if second order were exact.", "Orbital moments are means over a site's atoms, projected on orthogonalised (Löwdin) atomic orbitals, in second variation, and positive where parallel to the atom's spin.", "The dipolar part is summed over the spin density of the run without spin–orbit coupling. It leaves out each atom's field on itself, taking an atom to be all the points that lie nearest to it. With touching spheres as the atoms, it would be +0.012 meV per magnetic atom, in place of +0.009.", "In its projected form, r²SCAN sees the spin density only along the direction that is being tested, so a tilt of the spins away from that direction has no exchange field.", "The finest k-mesh has 192 points, with a smearing of 0.05 eV. The directions are compared by their free energies at that smearing. The PAW data and the cutoff, of 594 eV, are the defaults of the DFT code.", "The remaining notes are on the crystal's structure and ground state.", "Without a U, the gap in r²SCAN of a compound with moments on an open d shell can be several times too narrow."]}, "run_times": {"this_property": ["r²SCAN single point (30 atoms, 24 k-points, spin-polarised): 22 s on 8 vCPUs (Intel Xeon).", "NumPy and SciPy, dipolar sum over the spin density: 20 s on 8 vCPUs (Intel Xeon).", "r²SCAN single point with force-theorem magnetic anisotropy, continued from the converged state, 2 runs (30 atoms, 24 k-points, spin-polarised): 1.8 min and 4.9 min (192-point k-mesh for the non-self-consistent bands) on 8 vCPUs (Intel Xeon).", "Together these used 59 vCPU-minutes."]}}